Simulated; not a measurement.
{"formula": "La2Au3In5", "space_group": "Cmc2_1", "property": "Bader charges", "method": {"name": "r²SCAN, with Bader's analysis of the density", "program": "our DFT code", "known_error": "In our tests on over 100 crystals, our DFT code's and VASP's mean charges of an element differed by 0.01 e in the median, and by about 0.3 e at most, in perchlorates, where our DFT code's match a calculation with all the electrons."}, "notes": ["Sites are numbered by element in the order of the structure's list, and are given only where an element's atoms differ by 0.05 e or more.", "A Bader charge is not an oxidation state: in a salt it's usually smaller, and in an alloy it also counts how the atoms share the space.", "Our own script averages the atoms' charges, and gives any maximum of the density on a bond between two like atoms of a non-metal or metalloid to those atoms.", "Electrons between the atoms, as in an electride, count as an atom's unless the density has a maximum there.", "The values leave out spin–orbit coupling."], "structure": {"cell": {"a": 4.711, "b": 27.081, "c": 7.528}, "sites": [["La", "4a", 0, 0.0191, 0], ["La", "4a", 0, 0.3263, 0.0329], ["Au", "4a", 0, 0.1075, 0.7368], ["Au", "4a", 0, 0.2752, 0.5368], ["Au", "4a", 0, 0.4515, 0.7878], ["In", "4a", 0, 0.1013, 0.3494], ["In", "4a", 0, 0.2066, 0.8315], ["In", "4a", 0, 0.2083, 0.2408], ["In", "4a", 0, 0.3787, 0.507], ["In", "4a", 0, 0.448, 0.1746]], "relaxed_in": "r²SCAN", "starting_structure": "a calculated one from the Alexandria database"}, "values": {"mean_charges_e": {"La": 1.5, "Au": -1.3, "In": 0.18}, "charges_of_unlike_sites_e": {"La1": 1.52, "La2": 1.47, "Au1": -1.31, "Au2": -1.23, "Au3": -1.36, "In1": 0.05, "In2": 0.29, "In3": 0.12, "In4": 0.32, "In5": 0.13}, "mean_basin_volumes_Å3": {"La": 23.1, "Au": 27.1, "In": 22.5}}, "ground_state": {"method": "r²SCAN", "program": "our DFT code", "energy_above_hull_meV_per_atom": 0, "magnetic_order": "none"}, "run_times": {"this_property": ["Our DFT code, r²SCAN single point with Bader charges (20 atoms, 288 k-points): 1.7 min on 16 vCPUs (Intel Xeon)."]}}